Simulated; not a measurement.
{"material": "amorphous Si₃N₄", "defect": "Mn in place of Si", "method": "These results are calculated by density functional theory, in the hybrid HSE06 unless a key names another functional. The film is modelled by 6 periodic cells, with no surface, which were chosen from 32 for a low energy, a wide gap and few dangling bonds. First learned NEP potentials quenched them from the melt at about 20 K/ps and a chosen density, with springs against gas molecules, and the learned PET-MAD-S 1.6 annealed those. r²SCAN then aged each by keeping whichever of over 100 local disturbances lowered it, and r²SCAN+rVV10 relaxed it to zero stress. Plain r²SCAN then relaxed its atoms once more. Each site is a random Si atom of a cell. The film only relaxes about the defect, and isn't melted or annealed with it, so an impurity that was there during growth may be bonded otherwise. Our plane-wave PAW DFT code relaxed each charge at fixed volume and spin, first in r²SCAN (500 eV) from distorted starts and from the neighbouring charges' structures, and then in HSE06 (450 eV) from the best of those, at Γ. Spin–orbit coupling and zero-point motion are left out. Charged cells have Kumagai and Oba's correction, and vertical levels that of Gake et al., both in our own code, with the film's dielectric constants from perturbation theory in r²SCAN, at Γ in one to three of its cells.", "known_error": "In our tests, mostly on vacancies, H and main-group guests in oxides and nitrides, a site's thermodynamic level in HSE06 moved by 0.05 eV in VASP at the same structures (root mean square), by 0.2 in a cell four times as large, and by 0.2 with 60% more starts, which moved a mean of six sites by 0.1. Most hardly moved, and a few by 1 eV or more. Those starts moved HSE06's vertical levels by 0.4 eV, and formation energies in both HSE06 and r²SCAN by 0.2, apart from two sites in Si₃N₄. Where we compared them, HSE06's gaps of such cells lay from about 1.5 eV under measured ones (SiO₂ and AlN) to about 1 over (Nb₂O₅), so whether a level near an edge is in a real film's gap isn't settled.", "check_against_measurements": "We found no measured level of an identified defect in an amorphous nitride. In HSE06, eleven vertical levels in amorphous oxides were 0.9 eV from measured absorption, photoemission and detrapping energies (root mean square), which misses our bar of 0.6, though an absorption also has the attraction that these leave out. The error in a change was 1.2 eV, against 2.1 for predicting none. HSE06's thermodynamic levels in two silicate glasses failed against redox potentials in melts: under 80% of pairs were in order, and changes were worse than predicting none. A melt compensates each charge and these cells don't, and the errors follow the defect's charge, by about 1 eV for each unit.", "definitions": "A level is the Fermi level at which two relaxed charges are equal in energy, whatever barrier lies between them. A vertical level keeps the atoms of its first charge, and has no attraction between electron and hole. Each method's edges are its own highest filled and lowest empty levels of the same cell with nothing added. They can be tail states, and they and the film's own traps can lie on the miscoordinated atoms that a fast quench leaves. U is the level at which a charge gains an electron less that at which it loses one. It is given only at sites where every carrier is on or beside the defect, and the spin on the Mn changes in both steps with no bond between anions made or broken, so its mean needn't be the difference of the mean levels. A carrier counts as spread if under about half of it lies in a sphere of 15 atoms' volume. So small a cell can't hold a shallow, hydrogen-like state. A state with no unpaired electron is spin-restricted. Each method has its own state of each charge, which is the lowest that it found, except that one with a spread carrier has to be 0.7 eV lower to count, and one with a carrier trapped elsewhere 0.5 eV. Charges that weren't tried can be lower, as the film itself can trap further carriers. A bond is any contact within 0.45 Å of the covalent radii's sum that no third atom bridges at over 80°. Formation energies have the Fermi level at the method's own valence edge, and exchange atoms with δ-Mn and Si. They leave out what the glass itself gained, where undoing the defect shows a gain. If the Mn held all the change, its formal valence would be the charge plus 4.", "charges_tried": ["+1", "0", "−1", "−2"], "sites": 6, "levels": [{"charges": "+1/0", "above_valence_edge_in_hse06_ev": {"mean": 0.27, "standard_deviation": 0.35, "sites": 6}, "below_conduction_edge_in_hse06_ev": {"mean": 3.94, "standard_deviation": 0.44, "sites": 6}, "above_valence_edge_by_site_in_hse06_ev": [0.11, 0.15, 0.2, 0.11, 0.98, 0.09], "above_valence_edge_where_all_carriers_are_on_or_beside_the_defect_in_hse06_ev": {"mean": 0.29, "standard_deviation": 0.39, "sites": 5}, "above_valence_edge_in_r2scan_ev": {"mean": -0.01, "standard_deviation": 0.07, "sites": 6}, "notes_on_hse06": ["At 1 of the 6 sites a carrier lies mainly on the film's atoms beyond the defect's first neighbours at charge +1 and 0, in a trap that the film has anyway or that the defect made."]}, {"charges": "0/−1", "above_valence_edge_in_hse06_ev": {"mean": 1.12, "standard_deviation": 0.25, "sites": 6}, "below_conduction_edge_in_hse06_ev": {"mean": 3.09, "standard_deviation": 0.35, "sites": 6}, "above_valence_edge_by_site_in_hse06_ev": [1.14, 1.18, 0.72, 0.97, 1.45, 1.27], "above_valence_edge_where_all_carriers_are_on_or_beside_the_defect_in_hse06_ev": {"mean": 1.2, "standard_deviation": 0.18, "sites": 5}, "above_valence_edge_in_r2scan_ev": {"mean": 0.89, "standard_deviation": 0.33, "sites": 6}, "notes_on_hse06": ["At 1 of the 6 sites a carrier lies mainly on the film's atoms beyond the defect's first neighbours at charge 0, in a trap that the film has anyway or that the defect made."]}, {"charges": "−1/−2", "above_valence_edge_in_hse06_ev": {"mean": 2.4, "standard_deviation": 0.19, "sites": 6}, "below_conduction_edge_in_hse06_ev": {"mean": 1.81, "standard_deviation": 0.27, "sites": 6}, "above_valence_edge_by_site_in_hse06_ev": [2.64, 2.27, 2.28, 2.23, 2.65, 2.35], "above_valence_edge_in_r2scan_ev": {"mean": 2.09, "standard_deviation": 0.18, "sites": 6}}], "vertical_levels": [{"from_charge": "+1", "to_charge": "0", "above_valence_edge_in_hse06_ev": {"mean": 1.19, "standard_deviation": 0.68, "sites": 5}, "below_conduction_edge_in_hse06_ev": {"mean": 3.02, "standard_deviation": 0.78, "sites": 5}, "above_valence_edge_by_site_in_hse06_ev": [0.89, 0.91, null, 0.83, 2.41, 0.91], "notes_on_hse06": ["At 1 of the 6 sites there is no value, as a carrier lay away from the defect, the orbital nearest the gap wasn't the defect's, the changed state wasn't found on it, or a calculation failed. The mean leaves such sites out."]}, {"from_charge": "0", "to_charge": "+1", "above_valence_edge_in_hse06_ev": {"mean": -0.38, "sites": 1}, "below_conduction_edge_in_hse06_ev": {"mean": 4.52, "sites": 1}, "above_valence_edge_by_site_in_hse06_ev": [null, null, null, -0.38, null, null], "notes_on_hse06": ["At 5 of the 6 sites there is no value, as a carrier lay away from the defect, the orbital nearest the gap wasn't the defect's, the changed state wasn't found on it, or a calculation failed. The mean leaves such sites out.", "At 1 of the 6 sites it lies within the valence band."]}, {"from_charge": "0", "to_charge": "−1", "above_valence_edge_in_hse06_ev": {"mean": 2.08, "standard_deviation": 0.19, "sites": 5}, "below_conduction_edge_in_hse06_ev": {"mean": 2.13, "standard_deviation": 0.35, "sites": 5}, "above_valence_edge_by_site_in_hse06_ev": [1.99, 2.09, null, 1.83, 2.32, 2.19], "notes_on_hse06": ["At 1 of the 6 sites there is no value, as a carrier lay away from the defect, the orbital nearest the gap wasn't the defect's, the changed state wasn't found on it, or a calculation failed. The mean leaves such sites out."]}, {"from_charge": "−1", "to_charge": "0", "above_valence_edge_in_hse06_ev": {"mean": 0.45, "standard_deviation": 0.15, "sites": 5}, "below_conduction_edge_in_hse06_ev": {"mean": 3.76, "standard_deviation": 0.31, "sites": 5}, "above_valence_edge_by_site_in_hse06_ev": [0.41, 0.39, null, 0.32, 0.71, 0.42], "notes_on_hse06": ["At 1 of the 6 sites there is no value, as a carrier lay away from the defect, the orbital nearest the gap wasn't the defect's, the changed state wasn't found on it, or a calculation failed. The mean leaves such sites out."]}, {"from_charge": "−1", "to_charge": "−2", "above_valence_edge_in_hse06_ev": {"mean": 3.37, "standard_deviation": 0.18, "sites": 6}, "below_conduction_edge_in_hse06_ev": {"mean": 0.84, "standard_deviation": 0.32, "sites": 6}, "above_valence_edge_by_site_in_hse06_ev": [3.47, 3.14, 3.17, 3.52, 3.58, 3.34]}, {"from_charge": "−2", "to_charge": "−1", "above_valence_edge_in_hse06_ev": {"mean": 1.52, "standard_deviation": 0.21, "sites": 6}, "below_conduction_edge_in_hse06_ev": {"mean": 2.69, "standard_deviation": 0.25, "sites": 6}, "above_valence_edge_by_site_in_hse06_ev": [1.79, 1.44, 1.41, 1.33, 1.78, 1.39]}], "u_by_charge_in_hse06_ev": {"0": {"mean": 1.02, "standard_deviation": 0.13, "sites": 4}, "−1": {"mean": 1.22, "standard_deviation": 0.17, "sites": 5}}, "states_in_hse06": [{"charge": "+1", "sites_by_where_its_carriers_lie": {"on or beside the defect": 5, "some trapped elsewhere in the film": 1}, "sites_where_it_is_the_lowest_of_the_charges_tried_somewhere_in_the_gap": 6, "sites_by_unpaired_electrons": {"2": 5, "4": 1}, "sites_by_element_with_most_spin": {"Mn": 6}, "sites_with_a_new_bond_between_anions": {"N–N": 1}, "the_guests_spin_and_bonds_are_of": "the 5 of these sites with no carrier elsewhere", "spin_on_the_added_Mn_where_the_state_has_unpaired_electrons": {"mean": 2.47, "standard_deviation": 0.9, "sites": 5}, "bonds_of_the_added_Mn": {"N": {"mean_number": 4.0, "mean_length_angstrom": 1.81}}, "formation_energy_in_r2scan_ev": {"mean": 3.21, "standard_deviation": 0.65, "sites": 6}}, {"charge": "0", "sites_by_where_its_carriers_lie": {"on or beside the defect": 5, "some trapped elsewhere in the film": 1}, "sites_where_it_is_the_lowest_of_the_charges_tried_somewhere_in_the_gap": 6, "sites_by_unpaired_electrons": {"3": 5, "5": 1}, "sites_by_element_with_most_spin": {"Mn": 6}, "the_guests_spin_and_bonds_are_of": "the 5 of these sites with no carrier elsewhere", "spin_on_the_added_Mn_where_the_state_has_unpaired_electrons": {"mean": 3.01, "standard_deviation": 0.3, "sites": 5}, "bonds_of_the_added_Mn": {"N": {"mean_number": 4.2, "mean_length_angstrom": 1.89}}, "formation_energy_in_r2scan_ev": {"mean": 3.2, "standard_deviation": 0.72, "sites": 6}}, {"charge": "−1", "sites_by_where_its_carriers_lie": {"on or beside the defect": 6}, "sites_where_it_is_the_lowest_of_the_charges_tried_somewhere_in_the_gap": 6, "sites_by_unpaired_electrons": {"4": 6}, "sites_by_element_with_most_spin": {"Mn": 6}, "spin_on_the_added_Mn_where_the_state_has_unpaired_electrons": {"mean": 3.67, "standard_deviation": 0.08, "sites": 6}, "bonds_of_the_added_Mn": {"N": {"mean_number": 4.2, "mean_length_angstrom": 1.95}}, "formation_energy_in_r2scan_ev": {"mean": 4.09, "standard_deviation": 0.85, "sites": 6}}, {"charge": "−2", "sites_by_where_its_carriers_lie": {"on or beside the defect": 6}, "sites_where_it_is_the_lowest_of_the_charges_tried_somewhere_in_the_gap": 6, "sites_by_unpaired_electrons": {"5": 6}, "sites_by_element_with_most_spin": {"Mn": 6}, "spin_on_the_added_Mn_where_the_state_has_unpaired_electrons": {"mean": 4.45, "standard_deviation": 0.08, "sites": 6}, "bonds_of_the_added_Mn": {"N": {"mean_number": 4.0, "mean_length_angstrom": 2.0}}, "formation_energy_in_r2scan_ev": {"mean": 6.18, "standard_deviation": 0.82, "sites": 6}}], "film": {"cells": 6, "atoms_in_a_cell": {"N": 64, "Si": 48}, "atoms_of_all_its_cells_by_number_of_bonds_in_r2scan": {"N": {"2": 9, "3": 355, "4": 20}, "Si": {"4": 277, "5": 11}}, "density_in_r2scan_rvv10_g_per_cm3": 3.07, "static_dielectric_constant_in_r2scan": 8.51, "electronic_dielectric_constant_in_r2scan": 4.21, "gap_in_hse06_ev": 4.21, "gap_in_r2scan_ev": 3.29, "cells_found_to_trap_one_hole_stably_with_nothing_added_in_hse06": "6 of 6", "level_of_that_hole_above_valence_edge_in_hse06_ev": {"mean": 0.37, "standard_deviation": 0.08, "sites": 6}, "cells_found_to_trap_one_electron_stably_with_nothing_added_in_hse06": "6 of 6", "level_of_that_electron_above_valence_edge_in_hse06_ev": {"mean": 3.05, "standard_deviation": 0.23, "sites": 6}}, "run_times": ["a batch of r²SCAN relaxations in our DFT code, 86 runs (112 atoms): 10 to 782 s each on 16 vCPUs (AMD EPYC, Intel Xeon).", "a batch of HSE06 relaxations in our DFT code, 37 runs (112 atoms): 22 to 475 s each on 16 vCPUs (AMD EPYC).", "a batch of HSE06 single points in our DFT code, 6 runs (112 atoms): 91 to 393 s each on 16 vCPUs (AMD EPYC)."]}